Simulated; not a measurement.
{"formula": "NiTa8Se8", "space_group": "Pnma", "property": "magnetic ground state among collinear orders", "method": {"name": "r²SCAN", "program": "dft", "known_error": "On metals of V to Ni other than oxides and halides in our tests, it told rightly whether a magnet has a net moment or is an antiferromagnet in 82 of 96, made strong magnets' net moments 14% too large on average, and gave moments to 13 of 22 that have no magnetic order. Its competing phases and elements may have used any of our builds. Put on one zero, their energies agreed within 0.13 meV per atom in nine of ten, but about one magnetic run in fifty ended in another state."}, "notes": ["The moments are spins alone, and a site's is that within a sphere whose radius is about 0.4 of its atom's shortest bond.", "A label such as Ta3 counts that element's sites, in the structure's order.", "The polarisation is averaged over about 0.1 eV.", "The values leave out spin–orbit coupling."], "caution": "Some of these results are doubtful; see the notes after them.", "values": {"magnetic_order": "ferromagnetic", "kind_of_order_is_decided_in_this_method": false, "net_moment_μB_per_formula_unit": 0.24, "magnetisation_T": 0.008, "site_moments_μB": {"Ni": 0.05, "Ta3": 0.05}, "spin_polarisation_at_fermi_level_percent": 6, "list_of_orders": [{"order": "parallel spins", "energy_meV_per_magnetic_atom": 0}, {"order": "no moments", "energy_meV_per_magnetic_atom": 0.8}]}, "structure": {"cell": {"a": 22.755, "b": 3.471, "c": 16.959}, "sites": [["Ni", "4c", 0.0565, 0.25, 0.2069], ["Ta", "4c", 0.0151, 0.25, 0.8362], ["Ta", "4c", 0.0449, 0.25, 0.0398], ["Ta", "4c", 0.1674, 0.25, 0.2877], ["Ta", "4c", 0.247, 0.25, 0.5462], ["Ta", "4c", 0.3136, 0.25, 0.9344], ["Ta", "4c", 0.3763, 0.25, 0.6552], ["Ta", "4c", 0.4401, 0.25, 0.8154], ["Ta", "4c", 0.4509, 0.25, 0.1985], ["Se", "4c", 0.0288, 0.25, 0.5894], ["Se", "4c", 0.1003, 0.25, 0.4212], ["Se", "4c", 0.1165, 0.25, 0.7662], ["Se", "4c", 0.1619, 0.25, 0.0468], ["Se", "4c", 0.2637, 0.25, 0.3901], ["Se", "4c", 0.2696, 0.25, 0.7084], ["Se", "4c", 0.3321, 0.25, 0.0859], ["Se", "4c", 0.4282, 0.25, 0.43]], "relaxed_in": "r²SCAN", "starting_structure": "a calculated one from the Materials Project"}, "ground_state": {"method": "r²SCAN", "program": "dft", "energy_above_hull_meV_per_atom": 0}, "notes_on_the_results": {"notes": ["By their coarse meshes of k-points, the list's energies can be several meV off.", "The magnetic order is undecided, since the lowest states are too close to rank with confidence. The values are for one of them. DFT often gives a metal weak moments that the real one lacks, so this one's may not be real.", "This is the lowest state found from seven collinear starts. The list's distances and energies, per magnetic atom, are from rougher runs with fewer k-points, on the structure relaxed from parallel spins. With the full k-points, and relaxed only where that promised a gain, the best other state lies 0.3 meV per magnetic atom higher. The atoms that count as magnetic here are all of the Ni and 1/8 of the Ta.", "Its states at the Fermi level have no value with spin–orbit coupling, since the ground state and the further runs with it and without it don't all have the same net moment, which may or may not be the coupling's doing."]}}